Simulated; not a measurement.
{"material": "amorphous SiO₂/largely crystalline HfO₂ with an oxide layer of 75% Al and 25% Pb", "family": "dipole layers between amorphous silica and largely crystalline hafnia", "design": {"dopant": "Pb", "codopant": "Al", "share": 75}, "added_cations_1e14_per_cm2": {"Al": 5.44, "Pb": 1.81}, "method": "Learned potentials made this structure. NEP89 quenched the two films, and PET-MAD relaxed them, and then, with every mass set to 25 u, melted the middle of the stack at 5000 K, held it at 3200 K for 4.5 ps, cooled it to 1400 K in 9 ps and then to 100 K, and relaxed it. r²SCAN at 500 eV (PAW, Γ point, dipole correction) then relaxed it for up to 12 steps, towards 0.12 eV/Å. Atoms tagged 0 stayed where the potentials put them, and those tagged 2 moved as one body. The undoped stacks' and crystalline oxides' values were calculated beforehand in the DFT code, with the same PAW files. A threshold shift is the vacuum step of a blank, which is the same stack with a layer of HfO₂, less this stack's.", "check_against_measurements": "This method missed its check: for six elements, differences between mean shifts were 0.32 V off, where 0.25 was allowed and predicting no change gives 0.44. That supports a large change's direction, and not its size. The other quantities are unchecked. Measured with Al alone, in other stacks: +40 mV for each 10¹⁴/cm² (Suarez-Segovia et al., IEEE Electron Device Letters), and +0.12 V for 0.56 nm of its oxide (Zheng et al., IEEE Transactions on Electron Devices, 2022). No measured shift was compared for Pb.", "limits": "There is no silicon channel, gate metal or fixed charge, and the layer was put at the interface by hand. The potentials have no explicit long-range electrostatics. PET-MAD's energies favour large dipoles more than r²SCAN's do, so it probably exaggerates differences between layers. The slab's free faces can set its gap. The melt's height is fixed by an assumed volume for each oxide, which the added thickness mostly repeats.", "note": "This is one small glass. Its step scatters from glass to glass by 0.6 to 1.2 V, depending on the layer, so only the mean of many is a prediction. A state's shares are as the DFT code divides it among the atoms, and another division would give other shares.", "zero_of_the_shifts": "The blank only adds HfO₂ to HfO₂, which should shift nothing, yet its vacuum step lies 0.26 ± 0.05 V from that of the stack with no layer, for an unknown cause. So the zero of these shifts is unsure by about that much, and those from the blank were mostly more negative than the measured ones. This layer's mean shift is negative from the blank and positive from the stack with no layer, so the calculation doesn't show which way it moves a threshold.", "threshold_shift_of_all_cells_V": {"mean": -0.208, "standard_error": 0.081, "cells": 128, "mean_from_the_stack_with_no_layer": 0.057}, "r2SCAN": {"vacuum_step_hafnia_less_silica_eV": -2.259, "slab_gap_eV": 3.205, "highest_filled_state_shares": {"Si": 0.03, "O": 0.75, "Hf": 0.01, "Al": 0.01, "Pb": 0.21}, "lowest_empty_state_shares": {"Si": 0.0, "O": 0.39, "Hf": 0.61, "Al": 0.0, "Pb": 0.0}, "threshold_shift_V": 0.731, "largest_force_left_eV_per_angstrom": 0.107, "dopants": {"Al": {"effective_coordination_number": 4.45, "oxygen_bond_angstrom": 1.82, "share_of_its_oxygens_on_Si": 0.2, "share_of_its_oxygens_on_Hf": 0.7}, "Pb": {"effective_coordination_number": 3.84, "oxygen_bond_angstrom": 2.419, "share_of_its_oxygens_on_Si": 0.88, "share_of_its_oxygens_on_Hf": 0.25}}, "Si_O_Si_bridges": 42, "oxygens_on_one_Si": 12, "O_O_bonds": 0}, "structure_from_the_learned_potentials": {"cell_angstrom": [10.5, 10.5, 29.0], "elements": "Si O O O O O O O O O Si O Si O O Si Si Si O O O O Si O O O O O Si O O Si O O O Si Si O O O O O O O O Si O Si O O Si Si Si O Si Si Si Si O O Si O O Si O O O Si O O Si O O O Hf Hf Hf O O Hf Hf O O O O Hf O O O Hf O O Hf O O O Hf O O Hf Hf Hf O Hf O O O O Hf O Hf O O O Hf Hf O O O O Hf O Hf O Hf O O O O Hf O O O O O O O Hf O O O O Hf Hf Al O Pb O Al Pb O Al O Al O O O O Al Al O O O", "tags": "1011111110001011000010010010010011111100010010001011111110001100110001112112111111112222111212121212212112212222211121222121221212221121112112221111111111111111111", "positions_angstrom": [[6.386, 4.275, 11.633], [1.604, 3.578, 8.74], [8.945, 1.752, 9.573], [1.605, 2.45, 11.102], [6.97, 5.706, 12.086], [8.211, 9.761, 10.013], [7.095, 0.184, 12.344], [5.582, 4.6, 10.289], [5.676, 9.257, 10.554], [5.848, 6.997, 9.103], [1.526, 3.075, 7.207], [8.261, 9.441, 5.476], [9.003, 2.637, 10.903], [1.726, 1.472, 7.142], [9.365, 6.377, 12.548], [9.551, 6.26, 14.186], [8.939, 3.014, 6.122], [4.393, 4.19, 7.149], [9.164, 0.213, 7.599], [5.529, 4.785, 6.09], [4.56, 1.113, 10.626], [5.599, 0.946, 6.304], [9.341, 0.075, 5.981], [10.31, 4.875, 14.477], [7.541, 5.536, 7.66], [2.897, 3.779, 6.543], [4.276, 8.96, 13.572], [0.413, 10.182, 5.719], [8.28, 0.438, 8.919], [3.002, 0.558, 15.271], [4.138, 5.215, 8.382], [7.196, 8.347, 6.108], [9.987, 3.86, 10.502], [7.687, 8.227, 12.0], [0.783, 10.415, 10.558], [1.419, 0.794, 14.808], [1.612, 9.283, 9.636], [5.338, 3.74, 12.747], [1.435, 9.415, 7.959], [3.192, 10.084, 6.071], [8.231, 4.339, 5.419], [9.775, 1.657, 11.978], [5.116, 2.912, 7.845], [6.744, 0.899, 8.634], [8.306, 6.686, 9.954], [7.1, 5.345, 6.1], [7.702, 2.66, 7.146], [7.386, 6.855, 8.604], [3.095, 9.452, 10.223], [7.171, 6.848, 5.42], [1.104, 3.785, 10.273], [4.815, 5.879, 9.648], [0.812, 1.143, 11.662], [7.575, 3.187, 11.421], [4.5, 10.192, 9.914], [8.121, 6.713, 11.583], [7.107, 9.547, 11.216], [1.708, 10.411, 6.703], [7.702, 8.119, 7.637], [9.097, 1.572, 5.33], [4.852, 4.49, 14.165], [6.238, 4.583, 15.002], [4.488, 10.1, 8.3], [6.295, 1.896, 7.443], [1.269, 7.733, 10.031], [1.34, 0.694, 13.155], [5.653, 8.899, 6.126], [4.717, 10.113, 6.691], [10.487, 3.394, 6.633], [1.647, 5.184, 10.821], [2.16, 6.715, 10.992], [3.738, 6.632, 10.554], [4.772, 6.01, 23.67], [2.067, 3.72, 17.393], [5.2, 4.186, 19.192], [6.211, 9.513, 22.143], [10.395, 0.73, 19.383], [4.015, 0.924, 17.866], [1.171, 6.07, 19.987], [7.299, 0.857, 19.589], [2.793, 7.485, 19.576], [3.787, 9.248, 19.159], [8.869, 2.162, 19.462], [8.904, 3.255, 16.339], [2.331, 6.012, 23.618], [0.961, 2.512, 22.138], [10.023, 9.512, 23.669], [5.096, 0.763, 21.852], [3.512, 2.869, 19.592], [6.918, 3.314, 16.276], [6.376, 9.504, 20.03], [10.345, 7.762, 21.855], [3.338, 2.44, 16.497], [5.098, 7.761, 21.856], [5.121, 9.538, 16.292], [10.347, 4.263, 21.854], [0.873, 8.067, 16.201], [2.331, 2.513, 23.611], [2.708, 8.065, 15.367], [8.877, 4.261, 23.247], [6.214, 2.512, 22.148], [8.438, 4.378, 19.6], [10.023, 6.012, 23.669], [7.87, 8.059, 19.378], [1.178, 9.831, 20.104], [5.097, 4.261, 21.855], [2.372, 0.76, 21.656], [10.298, 4.443, 18.576], [0.962, 6.013, 22.143], [2.331, 9.516, 23.616], [3.624, 4.26, 23.244], [7.582, 2.515, 23.625], [7.625, 4.258, 21.662], [6.604, 0.324, 17.816], [1.899, 4.162, 19.367], [0.19, 4.016, 16.23], [7.624, 0.767, 21.663], [1.347, 0.891, 18.072], [7.624, 7.762, 21.662], [4.772, 9.511, 23.667], [3.625, 0.76, 23.241], [8.857, 9.904, 19.356], [6.211, 6.011, 22.145], [6.22, 2.542, 20.052], [3.626, 7.76, 23.245], [7.581, 9.515, 23.616], [7.149, 4.196, 18.176], [2.374, 4.264, 21.657], [9.006, 6.357, 19.559], [8.876, 7.761, 23.246], [10.025, 2.511, 23.667], [10.345, 0.761, 21.851], [8.258, 6.532, 15.147], [10.413, 7.63, 14.516], [4.772, 2.509, 23.67], [1.053, 2.366, 20.087], [1.212, 2.287, 15.428], [2.784, 0.832, 19.461], [7.582, 6.013, 23.618], [0.558, 10.074, 15.453], [6.368, 5.714, 20.055], [2.374, 7.762, 21.661], [0.962, 9.512, 22.142], [8.877, 0.762, 23.246], [6.666, 10.469, 16.067], [1.482, 7.798, 18.192], [9.167, 9.667, 13.683], [4.971, 3.423, 17.31], [10.489, 6.427, 18.424], [4.985, 1.021, 12.774], [3.864, 3.386, 14.85], [8.046, 7.751, 16.39], [2.127, 7.226, 12.5], [5.01, 9.927, 18.038], [7.885, 9.339, 15.552], [6.872, 7.834, 17.737], [9.478, 7.837, 17.502], [0.576, 6.015, 16.723], [3.388, 7.42, 13.66], [3.812, 9.464, 15.149], [3.597, 5.624, 19.213], [4.195, 5.917, 13.932], [6.548, 1.556, 15.422]]}, "structure_after_r2SCAN": {"cell_angstrom": [10.5, 10.5, 29.0], "elements": "Si O O O O O O O O O Si O Si O O Si Si Si O O O O Si O O O O O Si O O Si O O O Si Si O O O O O O O O Si O Si O O Si Si Si O Si Si Si Si O O Si O O Si O O O Si O O Si O O O Hf Hf Hf O O Hf Hf O O O O Hf O O O Hf O O Hf O O O Hf O O Hf Hf Hf O Hf O O O O Hf O Hf O O O Hf Hf O O O O Hf O Hf O Hf O O O O Hf O O O O O O O Hf O O O O Hf Hf Al O Pb O Al Pb O Al O Al O O O O Al Al O O O", "tags": "1011111110001011000010010010010011111100010010001011111110001100110001112112111111112222111212121212212112212222211121222121221212221121112112221111111111111111111", "positions_angstrom": [[6.486, 4.26, 11.559], [1.604, 3.578, 8.74], [8.975, 1.721, 9.595], [1.698, 2.462, 11.072], [7.08, 5.667, 12.063], [8.228, 9.72, 9.97], [7.214, 0.189, 12.274], [5.725, 4.6, 10.198], [5.69, 9.265, 10.546], [5.848, 6.997, 9.103], [1.526, 3.075, 7.207], [8.261, 9.441, 5.476], [9.082, 2.604, 10.916], [1.726, 1.472, 7.142], [9.492, 6.442, 12.415], [9.763, 6.288, 14.033], [8.939, 3.014, 6.122], [4.393, 4.19, 7.149], [9.164, 0.213, 7.599], [5.529, 4.785, 6.09], [4.58, 1.13, 10.589], [5.599, 0.946, 6.304], [9.341, 0.075, 5.981], [10.568, 4.917, 14.244], [7.541, 5.536, 7.66], [2.897, 3.779, 6.543], [4.51, 8.914, 13.421], [0.413, 10.182, 5.719], [8.28, 0.438, 8.919], [3.27, 0.525, 15.159], [4.138, 5.215, 8.382], [7.196, 8.347, 6.108], [10.038, 3.843, 10.513], [7.694, 8.206, 11.972], [0.823, 10.411, 10.53], [1.678, 0.789, 14.708], [1.648, 9.267, 9.618], [5.369, 3.726, 12.601], [1.435, 9.415, 7.959], [3.192, 10.084, 6.071], [8.231, 4.339, 5.419], [9.901, 1.648, 11.984], [5.116, 2.912, 7.845], [6.744, 0.899, 8.634], [8.343, 6.69, 9.916], [7.1, 5.345, 6.1], [7.702, 2.66, 7.146], [7.386, 6.855, 8.604], [3.121, 9.444, 10.224], [7.171, 6.848, 5.42], [1.151, 3.794, 10.274], [4.856, 5.851, 9.634], [0.937, 1.143, 11.618], [7.653, 3.143, 11.437], [4.515, 10.196, 9.906], [8.179, 6.714, 11.535], [7.131, 9.529, 11.178], [1.708, 10.411, 6.703], [7.702, 8.119, 7.637], [9.097, 1.572, 5.33], [4.971, 4.457, 14.046], [6.422, 4.612, 14.761], [4.488, 10.1, 8.3], [6.295, 1.896, 7.443], [1.328, 7.711, 10.016], [1.549, 0.662, 13.065], [5.653, 8.899, 6.126], [4.717, 10.113, 6.691], [10.487, 3.394, 6.633], [1.685, 5.184, 10.841], [2.217, 6.708, 10.99], [3.804, 6.572, 10.594], [5.249, 6.068, 23.337], [2.457, 3.792, 17.108], [5.63, 4.239, 18.874], [6.688, 9.571, 21.811], [10.971, 0.824, 18.972], [4.77, 0.823, 17.79], [1.589, 6.067, 19.687], [7.821, 0.952, 19.203], [3.183, 7.488, 19.226], [4.298, 9.103, 18.846], [9.386, 2.212, 19.079], [9.245, 3.265, 16.07], [2.808, 6.07, 23.286], [1.438, 2.57, 21.805], [10.5, 9.57, 23.337], [5.573, 0.821, 21.519], [3.957, 2.877, 19.238], [7.249, 3.354, 15.957], [6.814, 9.619, 19.647], [10.822, 7.82, 21.523], [3.701, 2.344, 16.445], [5.574, 7.819, 21.524], [5.526, 9.591, 16.038], [10.824, 4.321, 21.521], [1.127, 8.115, 15.984], [2.808, 2.571, 23.279], [2.979, 8.091, 15.249], [9.354, 4.319, 22.914], [6.691, 2.57, 21.816], [8.82, 4.391, 19.263], [10.5, 6.07, 23.337], [8.405, 8.153, 19.063], [1.695, 9.92, 19.746], [5.573, 4.319, 21.523], [2.849, 0.818, 21.324], [10.683, 4.473, 18.275], [1.439, 6.071, 21.811], [2.808, 9.574, 23.284], [4.101, 4.318, 22.911], [8.058, 2.573, 23.293], [8.101, 4.316, 21.33], [7.279, 0.365, 17.423], [2.33, 4.181, 19.046], [0.519, 4.041, 15.968], [8.101, 0.826, 21.33], [2.091, 1.03, 17.753], [8.1, 7.82, 21.329], [5.248, 9.569, 23.335], [4.102, 0.818, 22.909], [9.396, 9.988, 19.134], [6.688, 6.069, 21.813], [6.761, 2.645, 19.725], [4.102, 7.818, 22.912], [8.058, 9.574, 23.284], [7.536, 4.315, 17.823], [2.851, 4.322, 21.325], [9.419, 6.382, 19.298], [9.353, 7.82, 22.913], [10.502, 2.569, 23.334], [10.822, 0.82, 21.519], [8.484, 6.494, 15.035], [10.593, 7.675, 14.354], [5.249, 2.568, 23.338], [1.467, 2.434, 19.77], [1.451, 2.279, 15.272], [3.434, 0.741, 19.201], [8.058, 6.071, 23.286], [0.794, 10.108, 15.392], [6.808, 5.75, 19.742], [2.851, 7.82, 21.329], [1.438, 9.57, 21.809], [9.354, 0.82, 22.914], [7.008, 10.556, 15.699], [1.73, 7.85, 17.977], [9.4, 9.638, 13.332], [5.394, 3.369, 17.056], [10.876, 6.411, 18.176], [5.117, 1.1, 12.702], [4.073, 3.303, 14.76], [8.264, 7.841, 16.131], [2.214, 7.259, 12.485], [5.776, 9.667, 17.873], [8.164, 9.35, 15.192], [7.104, 8.116, 17.54], [9.672, 7.899, 17.291], [0.861, 6.073, 16.465], [3.574, 7.418, 13.539], [4.134, 9.451, 15.01], [4.012, 5.649, 18.875], [4.269, 5.866, 13.853], [6.845, 1.634, 15.062]]}, "run_times": ["melt and quench of 2 cells with the learned potential PET-MAD, 64 runs (163 atoms): 2,264 to 5,360 s each on 4 vCPUs (AMD EPYC, Intel Xeon).", "r²SCAN relaxation, 128 runs (163 atoms): 98 to 851 s each on 16 vCPUs (AMD EPYC, Intel Xeon).", "HSE06 single point, 4 runs (163 atoms): 408 to 839 s each on 16 vCPUs (AMD EPYC, Intel Xeon)."]}